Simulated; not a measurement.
{"formula": "ScCrFe", "space_group": "C2/m", "property": "magnetic ground state among collinear orders", "method": {"name": "r²SCAN", "program": "dft", "known_error": "On metals of V to Ni other than oxides and halides in our tests, it told rightly whether a magnet has a net moment or is an antiferromagnet in 82 of 96, made strong magnets' net moments 14% too large on average, and gave moments to 13 of 22 that have no magnetic order. Its competing phases and elements may have used any of our builds. Put on one zero, their energies agreed within 0.13 meV per atom in nine of ten, but about one magnetic run in fifty ended in another state."}, "notes": ["The moments are spins alone, and a site's is that within a sphere whose radius is about 0.4 of its atom's shortest bond.", "A label such as Cr2 counts that element's sites, in the structure's order.", "Moments that are too large can reverse the polarisation's sign, as they do in iron.", "r²SCAN puts the magnetic metals Cr, Fe and Co too low in energy beside many of their compounds, so one that has been made can seem unstable, most of all where that element is among its competing phases.", "In our tests r²SCAN made most magnetic metals' net moments too large, a few by over half. A weak moment can be several times too large, and even a large one may not be real.", "r²SCAN's large moments on Cr made several metals' volumes over 5% too large in our tests."], "caution": "Some of these results are doubtful; see the notes after them.", "values": {"magnetic_order": "ferrimagnetic", "kind_of_order_is_decided_in_this_method": true, "net_moment_μB_per_formula_unit": 1.64, "magnetisation_T": 0.4, "site_moments_μB": {"Sc": -0.38, "Cr2": 2.7, "Cr1": -2.75, "Fe": 2.46}, "spin_polarisation_at_fermi_level_percent": -39, "list_of_orders": [{"order": "the ground state's order (spins opposed in all of the Cr–Cr pairs at 2.48 Å, none of the Fe–Fe pairs at 2.57 Å, half of the Cr–Fe pairs at 2.58 Å and none of the Fe–Fe pairs at 4.48 Å)", "energy_meV_per_magnetic_atom": -322}, {"order": "spins opposed in all of the Cr–Cr pairs at 2.48 Å, all of the Fe–Fe pairs at 2.57 Å, half of the Cr–Fe pairs at 2.58 Å and all of the Fe–Fe pairs at 4.48 Å", "energy_meV_per_magnetic_atom": -264}, {"order": "spins opposed in all of the Cr–Cr pairs at 2.48 Å, none of the Fe–Fe pairs at 2.57 Å, half of the Cr–Fe pairs at 2.58 Å and all of the Fe–Fe pairs at 4.48 Å", "energy_meV_per_magnetic_atom": -261}, {"order": "Cr opposed to Fe (spins opposed in none of the Cr–Cr pairs at 2.48 Å, none of the Fe–Fe pairs at 2.57 Å, all of the Cr–Fe pairs at 2.58 Å and none of the Fe–Fe pairs at 4.48 Å)", "energy_meV_per_magnetic_atom": -184}, {"order": "parallel spins (2.0 μB on Cr)", "energy_meV_per_magnetic_atom": 0}]}, "structure": {"cell": {"a": 8.657, "b": 5.135, "c": 4.969, "beta": 120.78}, "sites": [["Sc", "4i", 0.375, 0, 0.6248], ["Cr", "2a", 0, 0, 0], ["Cr", "2c", 0, 0, 0.5], ["Fe", "4e", 0.25, 0.25, 0]], "relaxed_in": "r²SCAN", "starting_structure": "a calculated one from the Alexandria database"}, "ground_state": {"method": "r²SCAN", "program": "dft", "energy_above_hull_meV_per_atom": 126}, "notes_on_the_results": {"notes": ["By their coarse meshes of k-points, the list's energies can be several meV off.", "The polarisation is averaged over about 0.1 eV, and is negative since it favours the minority spin.", "The crystal's relaxation began in space group Imma with 6 atoms in the primitive cell, and didn't keep that symmetry.", "Spins are opposed in all of the Cr1–Cr2 pairs at 2.48 Å and in all of the Cr1–Fe pairs at 2.52 Å.", "This is the lowest state found from 27 collinear starts. The list's distances and energies, per Cr or Fe atom, are from rougher runs with fewer k-points, on one structure from earlier in the search, far from the final one. With the two compared states relaxed and with the full k-points, this state lies 135 meV per Cr or Fe atom below the state that parallel spins led to. Some spins of a parallel start turned over by themselves, so there is no relaxed parallel state to compare with. The list leaves out further states, from −217 up.", "By our own fit to the orders' energies, the couplings compete. So a non-collinear order, which this search leaves out, may be lower."]}}